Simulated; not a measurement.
{"material": "amorphous La₀.₈Sc₀.₂O₁.₅ on 4H-SiC", "family": "amorphous insulators on GaN and silicon carbide", "design": {"channel": "4H-SiC", "host": "La", "guest": "Sc", "share": 0.2, "nitrogen": 0}, "what": "one cell of amorphous La₀.₈Sc₀.₂O₁.₅", "formula": "La32Sc8O60", "method": "Quenched from the melt with the learned potential PET-MAD, which also gave the vibrations, and relaxed with its cell in r²SCAN (our DFT code). The gap with vibrations is from one snapshot, so its difference from the gap at rest is noisy. A gap is at Γ. It passes over one filled level for every 20 anions, and up to as many empty ones that are spread over fewer than ten atoms. The optical permittivity is from r²SCAN in VASP.", "check_against_measurements": {"summary": "Barriers for holes were compared with 18 photoemission values from three groups, mostly of simple oxides on GaN. A change of insulator within one group's values was 0.63 eV off, against 1.03 eV for predicting no change, but among the metal oxides alone it was hardly better than predicting no change. Barriers for electrons failed the same check (1.6 eV off, no better than no change), and oxynitrides, the interface's own dipole and the other properties are unchecked.", "properties": {"barrier for holes": {"bar": "missed, with an error in a change of 0.63 eV, where 0.5 was allowed and predicting no change gives 1.03", "least_change_taken_as_resolved": "0.65 eV"}}, "failed": {"barrier for electrons": "an error in a change of 1.63 eV, against a bar of 0.50 and 1.60 for predicting no change"}}, "caveats": ["The hybrid's gaps of these glasses can miss those of real films by about 2 eV either way. Silica's is 9.9 eV against a measured 8.9 (Afanas'ev and Stesmans, 2000), and MgO's barriers on GaN are 2.3 eV for holes and 0.1 for electrons, against a measured 1.2 and 2.8 (Supardan and colleagues, 2019)."], "caution": "Some of these results are doubtful; see the notes after them.", "quench_ps": 13.8, "partly_crystallised": false, "density_g_cm3": 5.815, "optical_permittivity_zz": 4.236, "gap_ev": {"r2scan": 3.884, "hse06": 4.909, "dielectric_dependent_pbe0": 5.526, "dielectric_dependent_pbe0_with_vibrations": 5.346}, "cations": {"La": {"anions_around": 6.531, "median_bond_angstrom": 2.469}, "Sc": {"anions_around": 5.375, "median_bond_angstrom": 2.088}}, "largest_force_left_ev_angstrom": 0.028, "structure_from_learned_potential": {"lattice_angstrom": [[11.831, 0.0, 0.0], [0.0, 11.831, 0.0], [0.0, 0.0, 11.831]], "sites_fractional": [["O", 0.8349, 0.6354, 0.9776], ["La", 0.4831, 0.594, 0.7675], ["O", 0.184, 0.1503, 0.7359], ["O", 0.5364, 0.0738, 0.8307], ["La", 0.0917, 0.3568, 0.395], ["La", 0.4212, 0.4602, 0.3638], ["O", 0.9893, 0.6655, 0.48], ["La", 0.6769, 0.7547, 0.9691], ["O", 0.4129, 0.9089, 0.0127], ["O", 0.5325, 0.8932, 0.307], ["La", 0.3503, 0.8874, 0.3812], ["O", 0.257, 0.588, 0.6853], ["Sc", 0.0847, 0.8306, 0.5283], ["O", 0.0495, 0.384, 0.656], ["O", 0.0549, 0.6812, 0.1013], ["La", 0.1435, 0.6506, 0.3202], ["La", 0.9928, 0.0576, 0.3911], ["La", 0.2638, 0.027, 0.9317], ["O", 0.8921, 0.3615, 0.9269], ["La", 0.2776, 0.3778, 0.6614], ["O", 0.2327, 0.5164, 0.4494], ["O", 0.3548, 0.512, 0.1327], ["Sc", 0.7559, 0.2862, 0.0071], ["La", 0.2627, 0.2132, 0.1819], ["O", 0.7345, 0.4183, 0.6275], ["O", 0.1591, 0.986, 0.5283], ["O", 0.4259, 0.0129, 0.5234], ["O", 0.9227, 0.8998, 0.5337], ["O", 0.861, 0.6183, 0.6905], ["Sc", 0.3386, 0.6392, 0.5383], ["Sc", 0.2583, 0.766, 0.7717], ["O", 0.0667, 0.4863, 0.2485], ["La", 0.5664, 0.3225, 0.6199], ["O", 0.8304, 0.344, 0.1542], ["O", 0.0367, 0.2009, 0.5041], ["O", 0.7296, 0.7427, 0.481], ["O", 0.4523, 0.4875, 0.5601], ["O", 0.7834, 0.9041, 0.3072], ["O", 0.4033, 0.7484, 0.662], ["La", 0.9081, 0.5364, 0.1504], ["La", 0.6141, 0.714, 0.308], ["La", 0.3575, 0.741, 0.0671], ["La", 0.4904, 0.2499, 0.9018], ["O", 0.3783, 0.0785, 0.2893], ["O", 0.9473, 0.0173, 0.1859], ["O", 0.0427, 0.8444, 0.342], ["La", 0.8802, 0.2629, 0.5881], ["O", 0.2543, 0.8001, 0.225], ["La", 0.5086, 0.0236, 0.1385], ["La", 0.791, 0.4908, 0.824], ["O", 0.5549, 0.6941, 0.1139], ["O", 0.181, 0.048, 0.1137], ["O", 0.3715, 0.2179, 0.5934], ["O", 0.6835, 0.2645, 0.8451], ["O", 0.463, 0.3905, 0.7638], ["O", 0.2426, 0.3737, 0.8462], ["O", 0.6186, 0.7694, 0.782], ["La", 0.0627, 0.2822, 0.8382], ["La", 0.5449, 0.4936, 0.092], ["O", 0.8049, 0.1287, 0.0253], ["O", 0.801, 0.1496, 0.4409], ["O", 0.0768, 0.2057, 0.2724], ["La", 0.9991, 0.7313, 0.912], ["O", 0.4353, 0.6703, 0.3915], ["O", 0.9, 0.1401, 0.7398], ["Sc", 0.2751, 0.0666, 0.6245], ["O", 0.3035, 0.296, 0.3626], ["La", 0.0902, 0.883, 0.1458], ["Sc", 0.4078, 0.1753, 0.4281], ["O", 0.8762, 0.3901, 0.4156], ["Sc", 0.7801, 0.0072, 0.1619], ["O", 0.5952, 0.3062, 0.0661], ["O", 0.0592, 0.09, 0.9179], ["O", 0.2275, 0.7536, 0.4784], ["La", 0.8089, 0.5528, 0.4913], ["O", 0.0951, 0.7854, 0.7025], ["O", 0.6805, 0.931, 0.0516], ["La", 0.2022, 0.4922, 0.9912], ["O", 0.3854, 0.1534, 0.0373], ["La", 0.7409, 0.0644, 0.8403], ["O", 0.2976, 0.9407, 0.7441], ["O", 0.1806, 0.8351, 0.933], ["O", 0.5441, 0.2749, 0.4243], ["O", 0.6174, 0.5481, 0.9108], ["O", 0.1375, 0.3153, 0.0414], ["La", 0.9959, 0.1831, 0.0911], ["La", 0.0309, 0.0003, 0.7474], ["La", 0.0619, 0.5788, 0.6568], ["La", 0.6679, 0.003, 0.4312], ["O", 0.6803, 0.9766, 0.6374], ["La", 0.7202, 0.2943, 0.3061], ["O", 0.8741, 0.89, 0.8292], ["O", 0.6686, 0.1047, 0.2452], ["O", 0.0611, 0.5609, 0.8601], ["O", 0.6083, 0.4906, 0.2841], ["Sc", 0.881, 0.7886, 0.3842], ["La", 0.5015, 0.9218, 0.7058], ["O", 0.8284, 0.6495, 0.2913], ["La", 0.789, 0.808, 0.6639], ["O", 0.3444, 0.657, 0.8898]]}, "structure_after_r2scan": {"lattice_angstrom": [[12.199, 0.113, -0.265], [0.113, 12.193, 0.151], [-0.265, 0.151, 11.075]], "sites_fractional": [["O", 0.8372, 0.6442, 0.9815], ["La", 0.5029, 0.6116, 0.7512], ["O", 0.1834, 0.1236, 0.771], ["O", 0.5254, 0.041, 0.8634], ["La", 0.0739, 0.3652, 0.3957], ["La", 0.3972, 0.4669, 0.3273], ["O", 0.0064, 0.6659, 0.4819], ["La", 0.6778, 0.7487, 0.9875], ["O", 0.3873, 0.913, 0.0974], ["O", 0.5392, 0.8951, 0.3285], ["La", 0.3414, 0.9111, 0.346], ["O", 0.292, 0.6219, 0.693], ["Sc", 0.0846, 0.8279, 0.5312], ["O", 0.9899, 0.4215, 0.6164], ["O", 0.0206, 0.7085, 0.1309], ["La", 0.1333, 0.6583, 0.3159], ["La", 0.0059, 0.0679, 0.394], ["La", 0.2674, 0.0023, 0.9416], ["O", 0.8973, 0.3269, 0.9008], ["La", 0.31, 0.4003, 0.6312], ["O", 0.224, 0.5185, 0.4637], ["O", 0.3561, 0.507, 0.1087], ["Sc", 0.7357, 0.2852, 0.9632], ["La", 0.2565, 0.1916, 0.2029], ["O", 0.7472, 0.4336, 0.6279], ["O", 0.1346, 0.9879, 0.5564], ["O", 0.3933, 0.0184, 0.5272], ["O", 0.9227, 0.8932, 0.5489], ["O", 0.8878, 0.6342, 0.7042], ["Sc", 0.3474, 0.6575, 0.5164], ["Sc", 0.2639, 0.7682, 0.7861], ["O", 0.0873, 0.4825, 0.2104], ["La", 0.5865, 0.3492, 0.6277], ["O", 0.7597, 0.3996, 0.0997], ["O", 0.0395, 0.215, 0.534], ["O", 0.7436, 0.7279, 0.4895], ["O", 0.4573, 0.4978, 0.5423], ["O", 0.7801, 0.9127, 0.3114], ["O", 0.47, 0.7453, 0.5858], ["La", 0.8952, 0.5419, 0.1627], ["La", 0.5965, 0.7211, 0.339], ["La", 0.3664, 0.7253, 0.0859], ["La", 0.4622, 0.2231, 0.8655], ["O", 0.4149, 0.1035, 0.2916], ["O", 0.9442, 0.0327, 0.1872], ["O", 0.0304, 0.8517, 0.348], ["La", 0.8647, 0.2573, 0.5924], ["O", 0.2355, 0.785, 0.2184], ["La", 0.5173, 0.0429, 0.1187], ["La", 0.8284, 0.5038, 0.8333], ["O", 0.5639, 0.6716, 0.1278], ["O", 0.1929, 0.0236, 0.2563], ["O", 0.375, 0.2144, 0.6343], ["O", 0.6642, 0.2392, 0.7978], ["O", 0.4601, 0.4059, 0.777], ["O", 0.1943, 0.4134, 0.7883], ["O", 0.6318, 0.7756, 0.7876], ["La", 0.0714, 0.2813, 0.7928], ["La", 0.5589, 0.4728, 0.0643], ["O", 0.7943, 0.1435, 0.0246], ["O", 0.8216, 0.1539, 0.4308], ["O", 0.064, 0.2232, 0.2644], ["La", 0.9992, 0.7334, 0.921], ["O", 0.4079, 0.6596, 0.3411], ["O", 0.9015, 0.1285, 0.7486], ["Sc", 0.264, 0.0615, 0.6331], ["O", 0.3101, 0.294, 0.3845], ["La", 0.0849, 0.8959, 0.1482], ["Sc", 0.4226, 0.1746, 0.4563], ["O", 0.8759, 0.406, 0.3613], ["Sc", 0.7827, 0.0135, 0.1617], ["O", 0.5767, 0.282, 0.0252], ["O", 0.0792, 0.0295, 0.9739], ["O", 0.2321, 0.772, 0.4764], ["La", 0.8435, 0.5522, 0.4982], ["O", 0.0994, 0.7766, 0.7151], ["O", 0.6916, 0.9364, 0.0383], ["La", 0.1783, 0.4648, 0.0143], ["O", 0.3615, 0.1486, 0.0276], ["La", 0.7277, 0.0432, 0.8426], ["O", 0.303, 0.9289, 0.7477], ["O", 0.2005, 0.7978, 0.9476], ["O", 0.5805, 0.2213, 0.4693], ["O", 0.6418, 0.545, 0.8918], ["O", 0.1414, 0.2855, 0.0088], ["La", 0.9862, 0.1824, 0.0644], ["La", 0.021, 0.9901, 0.7493], ["La", 0.0886, 0.5761, 0.6736], ["La", 0.6682, 0.0252, 0.4329], ["O", 0.6709, 0.9758, 0.6437], ["La", 0.714, 0.2963, 0.2846], ["O", 0.8795, 0.8892, 0.842], ["O", 0.6709, 0.1119, 0.2356], ["O", 0.0419, 0.5531, 0.8903], ["O", 0.5757, 0.4304, 0.2763], ["Sc", 0.8756, 0.7954, 0.3832], ["La", 0.4978, 0.9062, 0.7003], ["O", 0.8207, 0.6561, 0.2914], ["La", 0.79, 0.805, 0.6708], ["O", 0.4138, 0.7319, 0.8743]]}, "notes_on_the_results": {"known_limit": "Against 12 measured cases on GaN and SiC, ten of this method's conduction edges were within about 0.8 eV, as often high as low. MgO's was about 3 eV too low, and that of an oxide of Al and Ti 1.5 eV too high. So a change in the barrier for electrons between insulators was no better than predicting none. "}, "run_times": ["r²SCAN and HSE06 on the channel's crystal in our DFT code (8 atoms): 8 s on 16 vCPUs (Intel Xeon).", "melt, quench and vibrations of the glass with PET-MAD, 6 runs (100 atoms): 1,864 to 2,225 s each on 4 vCPUs (AMD EPYC).", "r²SCAN relaxation of the glass in our DFT code, 6 runs (100 atoms): 293 to 573 s each on 16 vCPUs (AMD EPYC, Intel Xeon).", "levels of the glass in our DFT code, once with HSE06 and twice with dielectric-dependent PBE0, 6 runs (100 atoms): 297 to 589 s each on 16 vCPUs (AMD EPYC, Intel Xeon).", "melt and quench of the insulator on the channel with PET-MAD, 10 runs (265 atoms): 746 to 1,531 s each on 16 vCPUs (AMD EPYC, Intel Xeon).", "r²SCAN relaxation of the stack in our DFT code, 10 runs (361 atoms): 221 to 709 s each on 16 vCPUs (AMD EPYC, Intel Xeon)."]}